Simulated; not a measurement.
{"formula": "Sr3Al2As4", "space_group": "C2/c", "property": "point defect", "of": {"defect": "Se on As's site", "site": ["As", "8f", 0.159, 0.0822, 0.5741]}, "method": {"name": "HSE06 supercell at one k-point, with the atoms held where r²SCAN+rVV10 left them after a search in PBEsol, and corrected for its size", "program": "VASP 6.6.1, with our DFT code for the band gap and the permittivities, and pydefect 0.10.1 for the correction", "known_error": "Twenty donors' levels were 0.13 eV from measured ones on average, but the eight deeper than 0.1 eV were 0.3 off and the worst 1.2."}, "notes": ["Only the nearest neighbours are listed, so longer bonds may be left out.", "A shallow level's depth isn't the hybrid's own, since the model takes its mass and permittivity from the study in r²SCAN.", "The remaining notes are on the crystal's structure and ground state.", "The gap in r²SCAN+rVV10 is typically 20 to 30% too narrow, by our tests."], "caution": "Some of these results are doubtful; see the notes after them.", "structure": {"cell": {"a": 13.5, "b": 10.442, "c": 6.806, "beta": 90.48}, "sites": [["Sr", "4e", 0, 0.0982, 0.25], ["Sr", "8f", 0.1221, 0.3704, 0.5381], ["Al", "8f", 0.205, 0.1234, 0.9189], ["As", "8f", 0.116, 0.3245, 0.0245], ["As", "8f", 0.159, 0.0822, 0.5741]], "relaxed_in": "r²SCAN+rVV10", "starting_structure": "a calculated one from the Materials Project"}, "values": {"host_band_gap_eV": 1.78, "stable_charges": [1, 0], "transition_levels": [{"charges": "+1/0", "above_valence_band_eV": 1.74, "below_conduction_band_eV": 0.04, "kind": "shallow donor"}]}, "ground_state": {"method": "r²SCAN+rVV10", "program": "our DFT code", "energy_above_hull_meV_per_atom": 0, "magnetic_order": "none"}, "notes_on_the_results": {"notes": ["Charges from +1 to −1 were calculated, in a supercell of 54 atoms whose images lie 10.4 Å apart. There, at one mean-value k-point, away from Γ, VASP relaxed ten defect structures with PBEsol, and then, with r²SCAN+rVV10, the best at each charge that the defect held. A relaxation stops, often at its first step in the second functional, once it is predicted to gain under 4 meV more in the first or 8 meV in the second, and that gain is counted. One that runs out of steps may have up to 50 meV left. The size correction (after Kumagai and Oba) uses a static permittivity of 13.6 to 17.4 by axis. Of two sites it is on the one that is lowest at a charge of +1, by 0.20 eV in PBEsol. Its other charges were started only there, and on another site its levels may differ.", "VASP then ran HSE06 on two of the defect's structures and on the perfect cell, with the atoms held. Those are the states that were stable in r²SCAN or might become so, and the hybrid hasn't tested any other charge. The valence-band top is the perfect cell's highest level, moved by r²SCAN's step from its k-point to the true top, and the gap of 1.8 eV is HSE06's by our DFT code.", "As the Fermi level rises through the gap, the defect's charge goes from +1 to 0. (+1/0) is shallow: no deeper state of its electron was found, and a hydrogen-like model with a calculated band mass of 0.66 free-electron masses binds it by roughly 0.04 eV. No negative state was found to be stable in the gap.", "Counting from the valence-band top, the study from r²SCAN+rVV10's energies, in the same gap, has (+1/0) shallow, about 0.04 eV from the conduction-band bottom by a hydrogen-like model.", "At a charge of +1, it has 2 Al at 2.55 Å and 4 Sr at 3.13 to 3.17 Å, where As had 2 Al at 2.47 Å and 4 Sr at 3.06 to 3.10 Å.", "In HSE06 some of the charge is in a band at a charge of 0, so that state is left out.", "At a charge of −1 the extra electrons spread widely from each of the search's usual starting structures that settled in PBEsol, whose conduction band lies too low. So three distorted starting structures were relaxed again at a k-point where that band lies 0.19 eV higher. None gave a settled structure with those electrons localised in the gap. A DX centre isn't ruled out.", "These further numbers aren't settled. A state at a charge of 0 isn't counted, since some of the charge is in a band. If it is counted, then by HSE06's own states, at +1 and 0, (+1/0) lies 0.03 eV inside the conduction band. The energy of so spread an electron depends on the cell. At its one k-point, the perfect crystal's lowest empty level lies 0.30 eV above the conduction-band bottom, and the electron gains up to 0.09 eV by exchange with itself."]}, "run_times": {"this_property": ["Our DFT code, r²SCAN single point (18 atoms, 24 k-points): 7 s on 4 vCPUs (AMD EPYC).", "Our DFT code, r²SCAN single point (18 atoms, 90 k-points): 14 s on 16 vCPUs (AMD EPYC).", "Our DFT code, r²SCAN single point with band energies (18 atoms, 24 k-points, bands at 64 k-points): 16 s on 16 vCPUs (AMD EPYC).", "Our DFT code, r²SCAN single point with band energies, 2 runs (18 atoms): 12 s (24 k-points, bands at 5 k-points) and 27 s (50 k-points, bands at 4 k-points) on 4 vCPUs (AMD EPYC).", "Our DFT code, HSE06 single point with band energies (18 atoms, 36 k-points, bands at 1 k-point): 2.2 min on 32 vCPUs (AMD EPYC).", "Our DFT code, r²SCAN DFPT Γ-point phonons, permittivity and Born charges with their ground state (18 atoms, 30 k-points, further k-points of its own for the field's response): 7.4 min on 16 vCPUs (Intel Xeon).", "pydefect, finite-size charge corrections, 10 runs: 1 to 3 s each on 4 vCPUs (AMD EPYC), summing to 20 s.", "Its runs, timed or not, include those on the perfect crystal, and the semilocal search for the defect's structures."]}}